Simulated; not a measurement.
{"formula": "Ti2VRh", "space_group": "P4/mmm", "property": "altermagnetism and spin splitting", "method": {"name": "r²SCAN", "program": "dft", "known_error": "Its classing of a given order agreed with a second analysis for all 137 antiferromagnets in our tests, so it is as sure as the calculated order and structure."}, "notes": ["In the calculated order, spins are opposed in all of the V–V pairs at 3.08 Å and in none at 4.35 Å. The real crystal's pattern can be another.", "The remaining notes are on the crystal's structure and ground state.", "r²SCAN can give a metal moments that are too large, or that the real one lacks, and can choose the wrong order."], "values": {"is_altermagnet": false, "largest_spin_moment_within_a_sphere_μB": 1.51}, "structure": {"cell": {"a": 3.076, "c": 6.338}, "sites": [["Ti", "2g", 0, 0, 0.2531], ["V", "1c", 0.5, 0.5, 0], ["Rh", "1d", 0.5, 0.5, 0.5]], "relaxed_in": "r²SCAN", "starting_structure": "a calculated one from the Alexandria database"}, "ground_state": {"method": "r²SCAN", "program": "dft", "energy_above_hull_meV_per_atom": 6, "magnetic_order": "antiferromagnetic"}, "notes_on_the_results": {"notes": ["It isn't an altermagnet, since a translation takes one spin's atoms to the other's, which makes the two spins' bands the same at every k-point. None of the orders that were searched is one."]}}